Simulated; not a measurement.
{"formula": "TaMn2Co3", "space_group": "Cmmm", "property": "plasma frequency and Fermi velocity", "method": {"name": "r²SCAN", "program": "The DFT code and BoltzTraP2 26.3.1", "known_error": "In our tests on 28 metals, its plasma frequencies missed the measured ones by 13% in the median and were mostly too high, most of all in the magnets Fe and FeSn, at 1.7 and 2.6 times the measured."}, "notes": ["BoltzTraP2 interpolated the bands from 605 irreducible k-points. The sums over the Fermi surface are at 300 K, without spin–orbit coupling. The plasma frequency is Drude's, unscreened. All electrons are taken to have one mean free path λ, which isn't calculated. Correlations that make electrons heavier are left out.", "These are the figures of the magnetic order that is given, and can change much with that order.", "The remaining notes are on the crystal's structure and ground state.", "r²SCAN puts the magnetic metals Cr, Fe and Co too low in energy beside many of their compounds, so one that has been made can seem unstable, most of all where that element is among its competing phases.", "r²SCAN can give a metal moments that are too large, or that the real one lacks, and can choose the wrong order.", "r²SCAN's large moments on Mn made several metals' volumes over 5% too large in our tests."], "structure": {"cell": {"a": 4.175, "b": 12.51, "c": 5.847}, "sites": [["Ta", "4i", 0, 0.3388, 0], ["Mn", "2a", 0, 0, 0], ["Mn", "2d", 0, 0, 0.5], ["Mn", "4j", 0, 0.3323, 0.5], ["Co", "4l", 0, 0.5, 0.2562], ["Co", "8n", 0, 0.1672, 0.2517]], "relaxed_in": "r²SCAN", "starting_structure": "a calculated one from the Alexandria database"}, "values": {"plasma_frequency_eV": 2.49, "rms_fermi_velocity_1e5_m_per_s": 3.06, "resistivity_times_mean_free_path_1e-16_ohm_m2": 26.8, "lowest_plasma_frequency_eV": 2.4, "highest_plasma_frequency_eV": 2.6, "resistivity_times_mean_free_path_along_best_axis_1e-16_ohm_m2": 23.9, "resistivity_times_mean_free_path_along_worst_axis_1e-16_ohm_m2": 31.5, "spin_polarisation_of_current_percent": 78}, "ground_state": {"method": "r²SCAN", "program": "dft", "energy_above_hull_meV_per_atom": 8, "magnetic_order": "ferromagnetic"}, "notes_on_the_results": {"notes": ["The plasma frequency is 2.60 eV along a, 2.46 along b and 2.40 along c, with a root mean square of 2.49.", "The resistivity times λ is 23.9 × 10⁻¹⁶ Ω m² along a, 26.1 along b and 31.5 along c, with a harmonic mean of 26.8.", "The mean plasma frequency is 2.35 eV for the majority spin and 0.83 eV for the minority spin, which add in squares. In these sums the two spins have 0.28 and 0.04 states per eV and atom, with root-mean-square velocities of 3.07 and 3.02 × 10⁵ m/s. With one relaxation time, the current's spin polarisation is 78%, in favour of the majority spin."]}, "run_times": {"this_property": ["r²SCAN single point with band energies, 6 runs (12 atoms, 576 k-points, spin-polarised): from 26 s (bands at 320 k-points) to 59 s (bands at 303 k-points) on 16 vCPUs, summing to 4.4 min.", "BoltzTraP2, band interpolation and Boltzmann transport, 3 runs (12 atoms): from 6 s (11 bands, 99 irreducible k-points) to 8 s (12 bands, 605 irreducible k-points) on 4 vCPUs (AMD EPYC), summing to 20 s.", "Together these used 72 vCPU-minutes."]}}